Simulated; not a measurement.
{"formula": "C16H12Cl2N2S3", "space_group": "C2/c", "property": "spin–orbit splittings at the band edges", "method": {"name": "r²SCAN with spin–orbit coupling", "program": "dft", "known_error": "In our tests on 11 semiconductors with no atom heavier than tellurium, r²SCAN's split-off energies were typically 5% under the measured ones (in Carrier and Wei, arXiv:cond-mat/0403409), while its gaps are usually too narrow, and its spin splittings have had only one test against measurement (Sakano et al., arXiv:1205.3005)."}, "notes": ["The bands, and so the gap, were made self-consistent with spin–orbit coupling, with no atom moved.", "The crystal has an inversion, which with time reversal keeps every level twofold, so no band's spins are split.", "Coordinates of k are in the reciprocal axes of the conventional cell.", "The remaining notes are on the crystal's structure and ground state.", "In a crystal of molecules, the gap in r²SCAN+rVV10 was typically 35 to 45% narrower than by G₀W₀ in our tests."], "structure": {"cell": {"a": 17.132, "b": 5.58, "c": 17.258, "beta": 91.77}, "sites": [["C", "8f", 0.02, 0.0953, 0.3166], ["C", "8f", 0.0858, 0.228, 0.9221], ["C", "8f", 0.1672, 0.2291, 0.8922], ["C", "8f", 0.1799, 0.2494, 0.1596], ["C", "8f", 0.1894, 0.41, 0.8416], ["C", "8f", 0.2028, 0.4295, 0.1096], ["C", "8f", 0.2218, 0.0567, 0.9168], ["C", "8f", 0.2344, 0.0794, 0.1838], ["H", "8f", 0.0495, 0.3649, 0.8936], ["H", "8f", 0.0861, 0.2636, 0.9844], ["H", "8f", 0.1207, 0.2456, 0.1793], ["H", "8f", 0.1466, 0.4578, 0.3224], ["H", "8f", 0.2054, 0.0856, 0.4559], ["H", "8f", 0.2173, 0.0619, 0.7229], ["N", "8f", 0.0122, 0.3118, 0.2877], ["S", "4e", 0, 0.8676, 0.25], ["S", "8f", 0.0362, 0.0602, 0.4154], ["Cl", "8f", 0.1339, 0.3578, 0.5792]], "relaxed_in": "r²SCAN+rVV10", "starting_structure": "a measured one from the Crystallography Open Database"}, "values": {"r²SCAN_gap_without_the_coupling_eV": 2.99, "r²SCAN_gap_with_the_coupling_eV": 2.99, "valence_top_at": "zone-boundary point k = (0.5, 0.5, 0)", "conduction_bottom_at": "zone-boundary point k = (1, 0, 0)", "valence_spin_splitting_meV": 0, "valence_spin_splitting_coefficient_α_eV_Å": 0, "conduction_spin_splitting_meV": 0, "conduction_spin_splitting_coefficient_α_eV_Å": 0}, "ground_state": {"method": "r²SCAN+rVV10", "program": "dft", "energy_above_hull_meV_per_atom": 303, "magnetic_order": "none"}, "notes_on_the_results": {"notes": ["Without the coupling, neither edge is a threefold level that lies clear of the other bands, so no split-off energy is given."]}, "run_times": {"this_property": ["r²SCAN single point, 2 runs (70 atoms): 11 s (15 k-points) and 35 s (60 k-points) on 16 vCPUs (Intel Xeon).", "r²SCAN single point with band energies, 3 runs (70 atoms, 15 k-points): from 19 s (bands at 15 k-points) to 51 s (bands at 38 k-points) on 16 vCPUs (Intel Xeon), summing to 91 s.", "r²SCAN+SOC single point with band energies (70 atoms, 15 k-points, with a search for the band edges over many further k-points): 40 s on 16 vCPUs (Intel Xeon).", "Together these used 47 vCPU-minutes."]}}